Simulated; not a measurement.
{"formula": "Y2CuAg", "space_group": "P4/mmm", "property": "relaxed structure and formation energy", "method": {"name": "r²SCAN", "program": "dft", "known_error": "On alloys and other crystals with few anions or none in our tests, it missed measured formation enthalpies by 0.05 eV per atom and volumes by 1.5% on average. Its competing phases and elements may have used any of our builds. Put on one zero, their energies agreed within 0.13 meV per atom in nine of ten, but about one magnetic run in fifty ended in another state."}, "notes": ["A learned potential took the relaxation's first steps, and DFT finished it. No distortion of lower symmetry was looked for, except any that an order of spins or orbitals brings, so the crystal may be unstable against one.", "The hull is built from a list of measured and predicted phases of these elements, in the same method. Most of those were relaxed by a learned potential and then loosely by DFT, which in a few left the potential's cell as it was.", "In our tests the cohesive energies of 22 transition metals missed by 0.4 eV per atom on average, and a compound carries its elements' errors in proportion.", "The states at the Fermi level are averaged over about 0.1 eV.", "The formation energy is relative to hcp Y (ferromagnetic in r²SCAN, unlike the real metal; the moments lower that metal by about 40 meV per Y atom), fcc Cu and fcc Ag."], "structure": {"cell": {"a": 5.02, "c": 3.554}, "sites": [["Y", "2e", 0, 0.5, 0.5], ["Cu", "1a", 0, 0, 0], ["Ag", "1c", 0.5, 0.5, 0]], "relaxed_in": "r²SCAN", "before_relaxation": {"source": "a calculated one from the Alexandria database", "space_group": "P4/mmm", "cell": {"a": 5.062, "c": 3.563}, "sites": [["Y", "2e", 0, 0.5, 0.5], ["Cu", "1a", 0, 0, 0], ["Ag", "1c", 0.5, 0.5, 0]]}}, "values": {"formation_energy_eV_per_atom": -0.253, "energy_above_hull_meV_per_atom": 29, "cohesive_energy_eV_per_atom": 4.0, "band_gap_eV": 0.0, "states_at_fermi_level_per_eV_per_atom": 0.56, "unenhanced_sommerfeld_coefficient_mJ_per_K2_per_mol_of_atoms": 1.31, "density_g_per_cm3": 6.47, "volume_Å3_per_atom": 22.39, "magnetic_order": "none", "dimensions_of_bonding": 3, "is_polar": false, "nearest_neighbours_Å": {"Y–Ag": 3.08, "Y–Cu": 3.08}, "neighbours": {"Y": "4 Cu at 3.08 Å, 4 Ag at 3.08 Å and 6 Y at 3.55 Å", "Cu": "8 Y at 3.08 Å, 4 Ag at 3.55 Å and 2 Cu at 3.55 Å", "Ag": "8 Y at 3.08 Å, 4 Cu at 3.55 Å and 2 Ag at 3.55 Å"}, "lowest_mixture_of_other_formulas": [{"formula": "YAg", "space_group": "Pm-3m", "share_of_atoms": 0.5, "formation_energy_eV_per_atom": -0.323, "structure_is_from": "the Materials Project"}, {"formula": "YCu", "space_group": "Pnma", "share_of_atoms": 0.5, "formation_energy_eV_per_atom": -0.242, "structure_is_from": "the Materials Project"}], "energy_above_that_mixture_meV_per_atom": 29}, "notes_on_the_results": {"notes": ["Another structure of this formula, one built by analogy with a form of Tb₂CuAg, in space group P4/mmm too but with its atoms arranged differently, lies 18 meV per atom below the crystal. That structure has a formation energy of −0.271 eV per atom and 22.3 Å³ per atom, and is listed with 4 atoms in its primitive cell. On its own mesh of k-points, that structure's gap is zero in r²SCAN.", "No lower state came from starting with parallel or opposed spins."]}, "run_times": {"relaxation_and_ground_state": ["The learned potential PET-MAD, first guess at the structure, which DFT may not use (4 atoms): 11 s on 4 vCPUs (Intel Xeon).", "r²SCAN single point, 12 runs: from 8 s (4 atoms, 350 k-points, spin-polarised, light settings) to 43 s (8 atoms, 180 k-points, spin-polarised, light settings) on 4 vCPUs (Intel Xeon), summing to 3.6 min.", "r²SCAN relaxation (4 atoms, 432 k-points, 4 steps): 9 s on 4 vCPUs (Intel Xeon).", "r²SCAN relaxation (4 atoms, 2,420 k-points, 4 steps): 6 s on 16 vCPUs (AMD EPYC).", "r²SCAN single point with band energies (4 atoms, 504 k-points, bands at 249 k-points): 17 s on 4 vCPUs (Intel Xeon).", "Together these used 19 vCPU-minutes."]}}